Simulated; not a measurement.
{"formula": "Sr2Al2O5", "space_group": "Ima2", "property": "point defect", "of": {"defect": "Si on Al's site", "site": ["Al", "4b", 0.25, 0.572, 0.0237]}, "method": {"name": "DD-RSH-CAM supercell at one k-point, with the atoms held where r²SCAN left them after a search in PBEsol, and corrected for its size", "program": "VASP 6.6.1, with our DFT code for the band gap and the permittivities, and pydefect 0.10.1 for the correction", "known_error": "Seventeen donors' levels were 0.19 eV from measured ones on average, but the six deeper than 0.1 eV were 0.4 off and the worst 1.7."}, "notes": ["Charges from +1 to −1 were calculated, in a supercell of 90 atoms whose images lie 11.4 Å apart. There, at one mean-value k-point, away from Γ, VASP relaxed eleven defect structures with PBEsol, and then, with r²SCAN, the best at each charge that the defect held. A relaxation stops, often at its first step in the second functional, once it is predicted to gain under 4 meV more in the first or 8 meV in the second, and that gain is counted. One that runs out of steps may have up to 50 meV left. The size correction (after Kumagai and Oba) uses a static permittivity of 11 to 21 by axis. Of two sites it is on the one that is lowest at a charge of +1, by 1.40 eV in PBEsol. Its other charges were started only there, and on another site its levels may differ.", "Only the nearest neighbours are listed, so longer bonds may be left out.", "In our tests on nine oxides of Zn, Cd or main-group metals, DD-RSH-CAM's gap was always wider than the measured one, by 0.7 eV on average. So this gap may be too wide, and levels may lie nearer one edge or both than is given.", "The remaining notes are on the crystal's structure and ground state.", "The gap in r²SCAN is typically 20 to 30% too narrow, by our tests."], "caution": "Some of these results are doubtful; see the notes after them.", "structure": {"cell": {"a": 14.867, "b": 5.547, "c": 5.423}, "sites": [["Sr", "8c", 0.1116, 0.0122, 0], ["Al", "4a", 0, 0, 0.4963], ["Al", "4b", 0.25, 0.572, 0.0237], ["O", "4b", 0.25, 0.6739, 0.33], ["O", "8c", 0.0072, 0.7478, 0.2474], ["O", "8c", 0.1414, 0.0489, 0.4858]], "relaxed_in": "r²SCAN", "starting_structure": "a calculated one from the Alexandria database"}, "values": {"host_band_gap_eV": 6.31, "stable_charges": null, "transition_levels": [{"charges": "+1/-1", "above_valence_band_eV": null, "below_conduction_band_eV": null}]}, "ground_state": {"method": "r²SCAN", "program": "our DFT code", "energy_above_hull_meV_per_atom": 52, "magnetic_order": "none"}, "notes_on_the_results": {"notes": ["VASP then ran DD-RSH-CAM on two of the defect's structures and on the perfect cell, with the atoms held. Those are the states that were stable in r²SCAN or might become so, and the hybrid hasn't tested any other charge. The valence-band top is the perfect cell's highest level, moved by r²SCAN's step from its k-point to the true top, and the gap of 6.3 eV is DD-RSH-CAM's by our DFT code. DD-RSH-CAM's share of exact exchange falls from 100% at short range to 30% at long range, which is the inverse of the crystal's electronic permittivity, and is half way between at 0.3 Å.", "The study in r²SCAN has these doubts. At a charge of −1, but for the move of the conduction-band bottom to HSE06's, electrons are bound hardly more deeply than in the perfect crystal, if at all, and may lie on the host. So that charge isn't counted. Whether a charge more negative than 0 is stable isn't known, since that turns on an energy that this method can't give. The hybrid ran only on its structures, so a level beside a charge of −1 isn't settled here either.", "As the Fermi level rises through the gap, the defect's charge seems to go from +1 to −1. (+1/−1) isn't settled: at a charge of 0, the search for a trapped electron found only one that has at most a quarter of its orbital on any one atom, and whose depth this method can't give. Such a carrier can still be a small polaron that one atom shares with its neighbours. By r²SCAN or r²SCAN+rVV10, with the self-interaction taken out, most that we examined had over two thirds of their orbital on seven atoms. Whatever that state's energy, the charges +1 and −1 cross 5.51 eV above the valence-band top and 0.80 eV below the conduction-band bottom, so the donor level is at least that deep. The charge of −1 may not be stable at all, since the state at a charge of 0 may lie lower.", "Counting from the valence-band top, the study from r²SCAN's energies, in HSE06's gap of 4.6 eV, has (+1/−1) unsettled at 4.14 eV. Not all of that study's levels are settled.", "At a charge of +1, it has 4 O at 1.61 to 1.65 Å, where Al had 4 O at 1.76 Å. At a charge of −1, it has 4 O at 1.60 to 1.64 Å, where Al had 4 O at 1.76 Å."]}, "run_times": {"this_property": ["Our DFT code, r²SCAN DFPT permittivity and Born charges with their ground state (18 atoms, 36 k-points, further k-points of its own for the field's response): 12 s on 16 vCPUs (AMD EPYC).", "Our DFT code, RPA@r²SCAN dielectric matrix at one q-point with its ground state (18 atoms, 4 k-points, 933 empty bands, 150 eV screening cutoff): 17 s on 16 vCPUs (AMD EPYC).", "Our DFT code, DD-RSH-CAM single point (18 atoms, 32 k-points): 46 s on 16 vCPUs (Intel Xeon).", "Our DFT code, r²SCAN single point (18 atoms, 36 k-points): 7 s on 4 vCPUs (AMD EPYC 9R45).", "Our DFT code, HSE06 single point (18 atoms, 32 k-points): 43 s on 16 vCPUs (Intel Xeon).", "Our DFT code, r²SCAN single point with band energies (18 atoms, 128 k-points, bands at 4 k-points): 37 s on 4 vCPUs (Intel Xeon Platinum 8259CL).", "Our DFT code, r²SCAN DFPT Γ-point phonons, permittivity and Born charges with their ground state (18 atoms, 36 k-points, further k-points of its own for the field's response): 77 s on 4 vCPUs (AMD EPYC).", "pydefect, finite-size charge corrections, 19 runs: 2 to 3 s each on 4 vCPUs (AMD EPYC), summing to 45 s.", "Its runs, timed or not, include those on the perfect crystal, and the semilocal search for the defect's structures."]}}